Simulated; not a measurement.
{"formula": "SnGe7", "space_group": "P-43m", "property": "phonon spectrum", "method": {"name": "harmonic phonons by finite displacements in r²SCAN", "program": "The DFT code for the forces and phonopy 4.13 for the interpolation, with our own scripts for the force constants and sums", "known_error": "In our tests on crystals that r²SCAN makes metals without moments, the entropy at 298 K was typically 2% from the measured one and at worst 13% too low (13 crystals), the highest optical frequency at Γ, without any longitudinal shift, typically 4% and at worst 14% (14), and the zone's boundary wasn't tested."}, "notes": ["The force constants are from frozen waves at 4 distinct wavevectors, on a superlattice that is at least 11 Å across.", "The electrons are smeared by 0.15 eV, which weakens any anomaly that comes from the Fermi surface.", "The sums over the modes are given whether or not the crystal survives to each temperature, and leave out anharmonicity, thermal expansion and the electrons' part.", "The k-points can move a metal's low modes far: in our tests a denser mesh raised one by half in one metal, and made a large imaginary one real in another.", "An instability that the Fermi surface causes between the calculated wavevectors could be missed, as could a weak one to a uniform strain.", "The Debye temperature is that of a Debye spectrum with the same mean frequency, and can lie far from the usual one, which rests on the sound waves.", "The dispersion's lines are in the reciprocal axes of the conventional cell, and run from Γ up to the wave that doubles the primitive cell. A point with * is interpolated, which is least sure for the lowest branches, and can make a real mode imaginary.", "The values leave out spin–orbit coupling.", "The remaining notes are on the crystal's structure and ground state.", "r²SCAN puts grey tin, the reference for Sn, about 0.1 eV per atom too far below white tin, the metal (against the real difference in Mehl et al., arXiv:2010.07168). So a metal's formation energy can be about 0.1 eV too high for each Sn atom, as our fit to measured intermetallics also finds, with a wide scatter. That changes its energy above the hull only where elemental Sn is a competing phase."], "caution": "Some of these results are doubtful; see the notes after them.", "structure": {"cell": {"a": 5.795}, "sites": [["Sn", "1a", 0, 0, 0], ["Ge", "3c", 0, 0.5, 0.5], ["Ge", "4e", 0.2584, 0.2584, 0.2584]], "relaxed_in": "r²SCAN", "starting_structure": "an ordered model of a disordered alloy, made by putting other elements into a structure from the Materials Project or the Crystallography Open Database and relaxing it with the learned potential PET-OMat"}, "values": {"has_imaginary_modes": false, "highest_frequency_cm-1": 275, "optical_frequencies_at_gamma_cm-1": [70, 70, 70, 79, 79, 79, 217, 217, 217, 221, 221, 238, 249, 249, 249, 252, 252, 252, 275, 275, 275], "frequencies_at_zone_boundary_cm-1": {"R": [54, 54, 54, 61, 61, 61, 61, 61, 200, 200, 200, 218, 221, 221, 221, 231, 261, 261, 261, 268, 268, 268, 268, 268], "X": [63, 63, 71, 71, 95, 105, 105, 107, 127, 131, 186, 186, 190, 201, 250, 250, 253, 254, 255, 255, 259, 259, 266, 274], "M": [68, 68, 74, 76, 93, 101, 101, 106, 147, 150, 150, 164, 222, 222, 230, 230, 255, 255, 259, 259, 261, 266, 268, 268]}, "dispersion_cm-1": {"(ζ, 0, 0)": {"ζ = 0": [0, 0, 0, 70, 70, 70, 79, 79, 79, 217, 217, 217, 221, 221, 238, 249, 249, 249, 252, 252, 252, 275, 275, 275], "ζ = 1/8*": [20, 20, 34, 72, 72, 73, 81, 81, 83, 201, 213, 213, 217, 225, 242, 249, 249, 250, 252, 252, 253, 273, 273, 275], "ζ = 1/4*": [39, 39, 66, 74, 74, 83, 89, 89, 92, 180, 203, 203, 206, 216, 249, 249, 251, 252, 253, 253, 257, 269, 269, 275], "ζ = 3/8*": [54, 54, 74, 74, 89, 99, 99, 100, 102, 155, 192, 192, 195, 206, 250, 250, 253, 254, 254, 254, 263, 263, 263, 275], "ζ = 1/2": [63, 63, 71, 71, 95, 105, 105, 107, 127, 131, 186, 186, 190, 201, 250, 250, 253, 254, 255, 255, 259, 259, 266, 274]}, "(ζ, ζ, 0)": {"ζ = 0": [0, 0, 0, 70, 70, 70, 79, 79, 79, 217, 217, 217, 221, 221, 238, 249, 249, 249, 252, 252, 252, 275, 275, 275], "ζ = 1/8*": [24, 29, 49, 73, 74, 76, 82, 83, 88, 196, 200, 210, 217, 229, 240, 249, 250, 250, 252, 254, 255, 272, 272, 274], "ζ = 1/4*": [45, 58, 77, 83, 83, 88, 91, 93, 108, 169, 174, 194, 204, 227, 237, 248, 252, 254, 255, 259, 260, 265, 268, 272], "ζ = 3/8*": [60, 74, 77, 84, 85, 94, 97, 111, 126, 153, 158, 176, 206, 223, 232, 245, 251, 256, 258, 260, 263, 264, 266, 267], "ζ = 1/2": [68, 68, 74, 76, 93, 101, 101, 106, 147, 150, 150, 164, 222, 222, 230, 230, 255, 255, 259, 259, 261, 266, 268, 268]}, "(ζ, ζ, ζ)": {"ζ = 0": [0, 0, 0, 70, 70, 70, 79, 79, 79, 217, 217, 217, 221, 221, 238, 249, 249, 249, 252, 252, 252, 275, 275, 275], "ζ = 1/8*": [30, 30, 61, 73, 73, 80, 82, 90, 90, 193, 193, 200, 225, 225, 238, 249, 249, 249, 254, 256, 256, 270, 273, 273], "ζ = 1/4*": [50, 50, 72, 72, 78, 92, 103, 103, 122, 171, 171, 182, 221, 221, 231, 251, 251, 253, 254, 263, 263, 263, 269, 269], "ζ = 3/8*": [56, 56, 64, 64, 67, 71, 78, 78, 172, 187, 187, 199, 219, 219, 229, 241, 258, 258, 262, 263, 266, 266, 268, 268], "ζ = 1/2": [54, 54, 54, 61, 61, 61, 61, 61, 200, 200, 200, 218, 221, 221, 221, 231, 261, 261, 261, 268, 268, 268, 268, 268]}}, "density_of_states": {"bin_width_cm-1": 20, "percent_of_modes": [0, 1, 4, 14, 12, 4, 2, 3, 5, 5, 7, 5, 20, 19]}, "mean_frequency_cm-1": 178, "mean_frequency_by_element_cm-1": {"Sn": 142, "Ge": 183}, "debye_temperature_of_the_mean_frequency_K": 342, "widest_gap_cm-1": 0, "zero_point_energy_meV_per_atom": 33.1, "vibrational_free_energy_meV_per_atom": {"50 K": 33, "100 K": 29, "200 K": 10, "298 K": -19, "600 K": -152, "1000 K": -386}, "vibrational_entropy_J_per_K_mol_atoms": {"50 K": 3.8, "100 K": 11.3, "200 K": 24.1, "298 K": 33.0, "600 K": 49.8, "1000 K": 62.4}, "isochoric_heat_capacity_J_per_K_mol_atoms": {"50 K": 7.0, "100 K": 14.8, "200 K": 21.4, "298 K": 23.2, "600 K": 24.5, "1000 K": 24.8}, "isochoric_specific_heat_at_298_K_J_per_g_K": 0.296, "mean_on_site_force_constant_N_per_m": {"Sn": 184, "Ge": 170}, "rms_displacement_along_one_axis_at_298_K_Å": {"Sn": 0.091, "Ge": 0.089}, "rms_displacement_along_one_axis_at_0_K_Å": {"Sn": 0.038, "Ge": 0.041}}, "measured": ["Measured on Ge0.875Sn0.125 (alloy, diamond cubic, biaxially strained, Fd-3m): highest zone-centre phonon 295 cm⁻¹ (film, 125 K, Raman spectroscopy).", "Measured on Ge0.875Sn0.125 (alloy, diamond cubic, biaxially strained, Fd-3m): highest zone-centre phonon 291.1 cm⁻¹ (film, 300 K, Raman spectroscopy)."], "ground_state": {"method": "r²SCAN", "program": "dft", "energy_above_hull_meV_per_atom": 35, "magnetic_order": "none"}, "notes_on_the_results": {"notes": ["The zone's boundary is listed only where a wave doubles the cell. The softest mode there has 51% of its kinetic energy on Ge and 49% on Sn. Sn moves furthest.", "The spectrum has no gap wider than 6 cm⁻¹.", "It's calculated as a metal, without LO–TO splitting, so if the real crystal has a gap, the top of each band of modes may be too low.", "The remaining notes are on the crystal's structure and ground state.", "The ground state's bands, in r²SCAN, touch or overlap only slightly, and that functional can close a real gap."]}, "run_times": {"this_property": ["r²SCAN single point (8 atoms, 432 k-points): 14 s on 4 vCPUs (AMD EPYC).", "r²SCAN single point, 14 runs: from 18 s (8 atoms, 432 k-points) to 59 s (16 atoms, 216 k-points) on 16 vCPUs, summing to 9.3 min.", "phonopy, phonon spectrum and thermal properties from given force constants (8 atoms): 1 s on 4 vCPUs (AMD EPYC).", "phonopy, phonon density of states from given force constants (8 atoms): 1 s on 4 vCPUs (Intel Xeon).", "phonopy, phonon dispersion from given force constants (8 atoms): 1 s on 4 vCPUs (Intel Xeon).", "Together these used 2.5 vCPU-hours."]}}